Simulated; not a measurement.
{"formula": "Cu2MgSiSe2S2", "space_group": "Fmm2", "property": "point defect", "of": {"defect": "S on Se's site"}, "method": {"name": "HSE06 supercell at one k-point, with the atoms held where r²SCAN left them after a search in PBEsol, and corrected for its size", "program": "VASP 6.6.1, with our DFT code for the band gap and the permittivities, and pydefect 0.10.1 for the correction"}, "notes": ["Charges from +2 to −2 were calculated, in a supercell of 48 atoms whose images lie 10.2 Å apart. There, at one mean-value k-point, away from Γ, VASP relaxed 16 defect structures with PBEsol, and then, with r²SCAN, the best at each charge that the defect held. A relaxation stops, often at its first step in the second functional, once it is predicted to gain under 4 meV more in the first or 8 meV in the second, and that gain is counted. One that runs out of steps may have up to 50 meV left. The size correction (after Kumagai and Oba) uses a static permittivity of 8.5 to 8.9 by axis.", "An electron that might trap itself beside it wasn't sought. Only the nearest neighbours are listed, so longer bonds may be left out.", "The remaining notes are on the crystal's structure and ground state.", "r²SCAN puts Cu's and Ag's filled d levels too high, so such a compound's gap is typically 0.6 to 1.1 eV too narrow, and can close."], "caution": "Some of these results are doubtful; see the notes after them.", "values": {"host_band_gap_eV": 2.41, "stable_charges": [0], "transition_levels": []}, "structure": {"cell": {"a": 7.811, "b": 7.832, "c": 10.548}, "sites": [["Cu", "8b", 0.25, 0.25, 0], ["Mg", "4a", 0, 0, 0.2234], ["Si", "4a", 0, 0, 0.7328], ["Se", "8c", 0, 0.2318, 0.864], ["S", "8d", 0.2214, 0, 0.6101]], "relaxed_in": "r²SCAN", "starting_structure": "a calculated one from the Open Quantum Materials Database"}, "ground_state": {"method": "r²SCAN", "program": "our DFT code", "energy_above_hull_meV_per_atom": 25, "magnetic_order": "none"}, "notes_on_the_results": {"notes": ["VASP then ran HSE06 on two of the defect's structures and on the perfect cell, with the atoms held. Those are the states that were stable in r²SCAN or might become so, and the hybrid hasn't tested any other charge. The valence-band top is the perfect cell's highest level, moved by r²SCAN's step from its k-point to the true top, and the gap of 2.4 eV is HSE06's by our DFT code.", "The defect is neutral at every Fermi level, with no level found in the gap. No positive state was found to be stable in the gap. No negative state was found to be stable in the gap (though the crossing (0/−2) lies only 0.23 eV inside the conduction band).", "Counting from the valence-band top, the study from r²SCAN's energies, in the same gap, has no level in the gap.", "At a charge of 0, it has 1 Si at 2.14 Å, 2 Cu at 2.31 Å and 1 Mg at 2.48 Å, where Se had 1 Si at 2.28 Å, 2 Cu at 2.43 Å and 1 Mg at 2.57 Å.", "HSE06 often makes so wide a gap too narrow, by a few tenths of an eV or, in the widest, by over 2 eV, so levels may lie further from one edge or both than is given, and one just inside the true gap may be missed."], "on_the_method": {"known_error": "This sort of defect wasn't checked systematically, but donors' levels deeper than 0.1 eV were 0.3 eV from measured ones on average, and anion vacancies' 0.5 eV."}}, "run_times": {"this_property": ["Our DFT code, r²SCAN single point (8 atoms, 4×4×4 k-mesh): 8 s on 4 vCPUs (AMD EPYC).", "Our DFT code, HSE06 single point with band energies (8 atoms, 4×4×4 k-mesh, bands at 3 k-points): 46 s on 16 vCPUs (AMD EPYC).", "Our DFT code, r²SCAN single point with band energies (8 atoms, 128 k-points, bands at 4 k-points): 9 s on 4 vCPUs (AMD EPYC).", "Our DFT code, r²SCAN DFPT Γ-point phonons, permittivity and Born charges with their ground state (8 atoms, 96 k-points, further k-points of its own for the field's response): 42 s on 16 vCPUs (AMD EPYC).", "pydefect, finite-size charge corrections, 16 runs: 2 to 3 s each on 4 vCPUs (AMD EPYC), summing to 43 s.", "Its runs, timed or not, include those on the perfect crystal, and the semilocal search for the defect's structures."]}}